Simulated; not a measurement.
{"film": "amorphous As₂Se₃", "guest": "Sn", "method": "Plane-wave PAW DFT in our DFT code, at Γ, in fixed periodic cells with one added atom of the guest. Many starts were proposed by a learned potential, and r²SCAN found every structure here, with a cutoff of 330 eV, coarse grids and a held total spin. Energies are single points at those structures, with a free spin and the program's search for lower electronic states, in r²SCAN, r²SCAN+rVV10 and PBEsol at 570 eV, and in HSE06 and DD-PBE0 at 510 eV. (The cutoffs are smooth, and the program's warnings quote their upper ends, 10% higher.) Another method may prefer another site, spin or path than r²SCAN's. DD-PBE0 is PBE0 with 1/ε∞ of exact exchange, here 0.13. A full shell with a wide gap was tested for a magnetic state only in r²SCAN. There is no spin–orbit coupling, and no thermal or zero-point term. A cell's highest filled and lowest empty Kohn–Sham levels are given where they lie at the guest, shifted for its images, which can put them outside the gap.", "cells": "The film is modelled by 6 periodic cells, with no surface, which were chosen from 10 for a low energy and a wide gap. First a learned NEP potential quenched them from the melt at a median rate of about 0.5 K/ps under 0.3 GPa, and the learned PET-MAD-S 1.6 annealed those. r²SCAN, in an earlier build of our DFT code, then aged each by keeping whichever of over 100 local disturbances lowered it, and r²SCAN+rVV10 relaxed it to zero stress. This record uses 2 of them.", "check_against_measurements": "We found no measured energy of solution or charge level to check these against. The charges missed their comparison: cells with Cu, Ag or Au are stablest at −1 at mid-gap, while tracers of all three drift as about +1 in the real glass. In HSE06, +1 lies under 0.1 eV higher (4% of the gap or less). The guest's Bader charge is nearly the same at both, so the glass holds the two further electrons. Ten ions' bonds in silica, two silicate glasses and As₂Se₃ were a mean of 3.7% from those in X-ray absorption, and mostly too long, which missed our mark of 3%. The measured ions have compensating charges nearby, which these lack, and six are in a glass of another composition.", "known_errors": "Cells scatter by a median 0.14 eV, and in 10 trials another seed's first search moved the stablest energy by a mean of 0.15 eV (each about 6% of a typical one), and at worst by 0.65 eV. In cells four times as large, 9 energies at charge +1 moved by a mean of 0.02 eV (about 1%), 16 at +2 by 0.10 eV (2%), and 10 at higher charges by 0.25 eV (5%), and at worst by 0.53 eV. About a tenth of charged sites have a potential that is centred away from the guest, and can be further off. VASP's r²SCAN, at the same structures, differed from 21 energies of solution by a mean of 0.04 eV (1.5%). A search twice as hard found a site over 0.1 eV lower for 16 of 81 charges, and ended that much higher for 3. Real films have rarer and deeper sites, and other defects, than a few small cells do, and their density may differ.", "film_alone": {"atoms_in_a_cell": {"As": 42, "Se": 63}, "density_g_per_cm3": 4.47, "r²SCAN_permittivity_at_Γ_as_a_median_of_three_cells": {"static": 10.57, "optical": 7.47}, "gap_at_Γ_eV": {"r²SCAN": 1.52, "r²SCAN+rVV10": 1.5, "PBEsol": 1.23, "HSE06": 2.0, "DD-PBE0": 2.0}, "flaws_summed_over_these_cells": {"As with 4 bonds": 1, "Se with 3 bonds": 2, "Se with 1 bonds": 1}}, "definitions": "An energy of solution is that of moving one atom from its own crystal (white (β) Sn, relaxed in each semilocal method on a dense mesh), or from the vacuum, to the lowest site found in a cell. Any electrons go to or from the middle of that method's gap. A real contact sets another Fermi level, and each eV higher adds the charge × 1 eV, so a negative energy needn't mean that the metal dissolves. A charge is the whole cell's, and needn't be the guest's oxidation state. Its images are corrected by Kumagai and Oba's scheme. Charges from 0 to +4 were tried. A learned potential relaxed over 100 starts in a cell, in its voids and its bonds, and at each charge r²SCAN relaxed the lowest few and some others. The guest replaces no atom, so a slow reaction with the film could end lower. A charge has values only if r²SCAN leaves no loose electron, hole or spin in the film in at least half of the cells, though the film's own bonds may take up or give a pair of electrons. A level under 0 or over the gap lies in a band. Two of the film's atoms count as bonded up to 0.33 Å over their covalent radii's sum, unless both are Si, Ge, B or P and they share two or more N, O or C neighbours. A bond is listed as broken or made only if their distance also changes by over 0.5 Å, and a metal's contacts with metals, Si or Ge aren't listed.", "stablest_charge_at_mid-gap": {"r²SCAN": "0", "r²SCAN+rVV10": "0", "PBEsol": "0", "HSE06": "0", "DD-PBE0": "0"}, "its_mean_energy_of_solution_eV": {"from_its_crystal": {"r²SCAN": -0.71, "r²SCAN+rVV10": -0.85, "PBEsol": -1.06}, "from_the_free_atom": {"r²SCAN": -3.84, "r²SCAN+rVV10": -4.24, "PBEsol": -4.63, "HSE06": -3.72, "DD-PBE0": -3.72}}, "references'_moments_μB": {"the_free_atom": 2.0}, "mean_charge_levels_over_the_valence_edge_eV": {"r²SCAN": {"+4/+2": -0.19, "+2/0": 0.25}, "r²SCAN+rVV10": {"+4/+2": -0.2, "+2/0": 0.24}, "PBEsol": {"+4/+2": -0.15, "+2/0": 0.08}, "HSE06": {"+4/+2": 0.11, "+2/0": 0.5}, "DD-PBE0": {"+4/+2": 0.11, "+2/0": 0.52}}, "methods_agree_on": {"the_stablest_charge": true, "the_sign_from_its_crystal": true, "the_sign_from_the_free_atom": true}, "by_charge": {"0": {"mean_from_its_crystal_eV": {"r²SCAN": -0.71, "r²SCAN+rVV10": -0.85, "PBEsol": -1.06}, "mean_from_the_free_atom_eV": {"r²SCAN": -3.84, "r²SCAN+rVV10": -4.24, "PBEsol": -4.63, "HSE06": -3.72, "DD-PBE0": -3.72}, "r²SCAN_lowest_sites": {"cell 1": {"from_its_crystal_eV": -0.59, "film's_bonds_changed": {"broken": {"As–Se": 6, "Se–Se": 1}, "made": {"As–Se": 4}}, "neighbours_Å": "Se 2.59, Se 2.61, As 2.68, Se 2.81, Se 3.15", "guest's_Bader_charge_e": 1.06, "cell's_moment_μB": 0, "atoms_within_3.6_Å_of_the_guest_xyz": "Se 0.96 -2.33 0.58; Se -2.09 0.70 1.39; As 0.50 1.37 -2.24; Se 1.90 1.55 1.37; Se -1.81 -2.09 -1.50; As -2.70 2.17 -0.39; Se 2.78 1.32 -1.77; As -1.23 -3.30 0.51"}, "cell 2": {"from_its_crystal_eV": -0.82, "film's_bonds_changed": {"broken": {"As–Se": 11, "Se–Se": 1}, "made": {"As–Se": 11}}, "neighbours_Å": "Se 2.70, Se 2.76, Se 2.95, As 3.06", "guest's_Bader_charge_e": 0.92, "cell's_moment_μB": 0, "atoms_within_3.6_Å_of_the_guest_xyz": "Se 2.22 1.53 -0.11; Se -1.05 2.29 -1.11; Se -0.22 -0.83 -2.82; As 0.16 1.44 2.69; Se -3.04 -0.75 -1.13; As -2.00 0.87 -2.69"}}}, "+2": {"mean_from_its_crystal_eV": {"r²SCAN": 0.32, "r²SCAN+rVV10": 0.16, "PBEsol": 0.01}, "mean_from_the_free_atom_eV": {"r²SCAN": -2.81, "r²SCAN+rVV10": -3.22, "PBEsol": -3.56, "HSE06": -2.72, "DD-PBE0": -2.76}, "r²SCAN_lowest_sites": {"cell 1": {"from_its_crystal_eV": 0.42, "charge_correction_in_that_eV": 0.47, "film's_bonds_changed": {"broken": {"As–Se": 1}, "made": {"As–Se": 1}}, "neighbours_Å": "Se 2.60, Se 2.93, Se 2.95, Se 2.97, As 3.13", "guest's_Bader_charge_e": 0.92, "cell's_moment_μB": 0, "atoms_within_3.6_Å_of_the_guest_xyz": "Se 2.34 0.21 1.11; Se -0.83 -2.04 1.94; Se 0.92 2.05 -1.91; Se -1.25 2.24 1.49; As -1.53 1.94 -1.91; As -2.59 -2.22 0.23"}, "cell 2": {"from_its_crystal_eV": 0.21, "charge_correction_in_that_eV": 0.48, "film's_bonds_changed": {"broken": {"As–Se": 2}, "made": {"As–Se": 2}}, "neighbours_Å": "Se 2.71, Se 2.95, Se 2.99", "guest's_Bader_charge_e": 0.93, "cell's_moment_μB": 0, "atoms_within_3.6_Å_of_the_guest_xyz": "Se -0.59 2.14 -1.55; Se 0.92 2.00 1.96; Se 2.93 -0.32 -0.50; Se -0.19 -1.42 -2.87; Se -1.28 1.37 2.65; Se -1.73 -2.85 0.88"}}}, "+4": {"mean_from_its_crystal_eV": {"r²SCAN": 2.22, "r²SCAN+rVV10": 2.07, "PBEsol": 1.53}, "mean_from_the_free_atom_eV": {"r²SCAN": -0.91, "r²SCAN+rVV10": -1.32, "PBEsol": -2.04, "HSE06": -0.94, "DD-PBE0": -0.99}, "r²SCAN_lowest_sites": {"cell 1": {"from_its_crystal_eV": 2.41, "charge_correction_in_that_eV": 1.56, "film's_bonds_changed": {"broken": {"As–Se": 3}, "made": {"As–Se": 2}}, "neighbours_Å": "Se 2.57, Se 2.58, Se 2.58, Se 2.58", "guest's_Bader_charge_e": 1.24, "cell's_moment_μB": 0, "atoms_within_3.6_Å_of_the_guest_xyz": "Se -1.13 1.38 1.85; Se -1.69 -1.53 -1.21; Se 1.71 -1.24 1.48; Se 0.75 1.85 -1.64; Se -3.53 -0.21 -0.57"}, "cell 2": {"from_its_crystal_eV": 2.03, "charge_correction_in_that_eV": 1.51, "film's_bonds_changed": {"broken": {"As–Se": 3}, "made": {"As–Se": 5}}, "neighbours_Å": "Se 2.72, Se 2.86, Se 2.94, Se 3.17", "guest's_Bader_charge_e": 0.97, "cell's_moment_μB": 0, "atoms_within_3.6_Å_of_the_guest_xyz": "Se -2.66 -0.36 0.43; Se -0.56 2.44 1.37; Se 0.92 -0.23 2.79; Se -0.03 1.91 -2.52; Se 2.95 1.40 0.35; As 1.31 0.01 -3.14; As 1.72 2.09 2.30; As -1.23 0.95 3.23"}}}}, "charges_with_no_value": {"+1": "In r²SCAN a hole lies in the film, or in a new bond between its anions, in most or all of the cells.", "+3": "In r²SCAN a hole lies in the film, or in a new bond between its anions, in most or all of the cells."}, "doubts": ["Some of these results are doubtful; see the notes after them."], "notes_on_the_results": {"doubts": ["No lower charge than the stablest was tried.", "At charge 0 in cell 1, the guest binds to or undoes a flaw of the cell's own (As with 4 bonds, Se with 3 bonds), which may hold some of the charge, and may be rarer in a real film.", "At charge 0 in cell 2, the guest binds to or undoes a flaw of the cell's own (Se with 1 bonds, Se with 3 bonds), which may hold some of the charge, and may be rarer in a real film.", "At charge +2 in cell 1, the guest binds to or undoes a flaw of the cell's own (As with 4 bonds), which may hold some of the charge, and may be rarer in a real film.", "At charge +2 in cell 2, the guest binds to or undoes a flaw of the cell's own (Se with 1 bonds), which may hold some of the charge, and may be rarer in a real film.", "At charge +4 in cell 1, the guest binds to or undoes a flaw of the cell's own (As with 4 bonds), which may hold some of the charge, and may be rarer in a real film.", "At charge +4 in cell 2, the guest binds to or undoes a flaw of the cell's own (Se with 1 bonds), which may hold some of the charge, and may be rarer in a real film."]}, "run_times": ["the guest's starting places, by geometry alone, 2 runs: 9 to 10 s each on 4 vCPUs (AMD EPYC 9755).", "relaxations with a learned potential, and not DFT, 20 runs (106 atoms): 3 to 16 s each on one shared H100.", "relaxations at each charge, in r²SCAN at the searches' cutoff, in our DFT code, 2 runs (106 atoms): 102 to 146 s each on one H100.", "single points in r²SCAN, then r²SCAN+rVV10, then PBEsol, with the search for lower states, in our DFT code, 10 runs (105 to 106 atoms): 141 to 2,318 s each on 8 vCPUs (AMD EPYC, AMD EPYC 9755).", "single points in HSE06, then DD-PBE0, with the search for lower states, in our DFT code, 2 runs (105 atoms): 23 to 62 s each on one H200.", "single points in HSE06, then DD-PBE0, with the search for lower states, in our DFT code, 8 runs (106 atoms): 45 to 82 s each on one H100.", "relaxations of the film with the guest taken out, in r²SCAN at the searches' cutoff, in our DFT code, 2 runs (105 atoms): 730 to 1,081 s each on 4 vCPUs (AMD EPYC 9755).", "single points in r²SCAN, with the search for lower states, in our DFT code, 2 runs (105 atoms): 309 to 640 s each on 8 vCPUs (AMD EPYC 9755).", "relaxations at each charge, in r²SCAN at the searches' cutoff, in our DFT code (106 atoms): 1,511 s on 4 vCPUs (AMD EPYC 9755).", "the free atom in r²SCAN, in our DFT code (1 atoms): 185 s on 8 vCPUs (AMD EPYC).", "the free atom in r²SCAN+rVV10, in our DFT code (1 atoms): 380 s on 8 vCPUs (AMD EPYC).", "the free atom in PBEsol, in our DFT code (1 atoms): 100 s on 8 vCPUs (AMD EPYC).", "the free atom in HSE06, in our DFT code (1 atoms): 107 s on 8 vCPUs (AMD EPYC).", "the free atom in DD-PBE0, in our DFT code (1 atoms): 99 s on 8 vCPUs (AMD EPYC 9755).", "the guest's own crystal, relaxed in r²SCAN, in our DFT code (4 atoms): 27 s on 8 vCPUs (AMD EPYC).", "the guest's own crystal, relaxed in r²SCAN+rVV10, in our DFT code (4 atoms): 42 s on 8 vCPUs (AMD EPYC).", "the guest's own crystal, relaxed in PBEsol, in our DFT code (4 atoms): 17 s on 8 vCPUs (AMD EPYC)."]}